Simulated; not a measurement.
{"formula": "RbBiGeS4", "space_group": "P2_1/c", "property": "relaxed structure and formation energy", "method": {"name": "r²SCAN+rVV10", "program": "dft", "known_error": "On compounds with a large volume per atom in our tests, it missed measured formation enthalpies by 0.06 eV per atom and volumes by 1.7% on average. Its competing phases and elements may have used any of our builds. Put on one zero, their energies agreed within 0.13 meV per atom in nine of ten, but about one magnetic run in fifty ended in another state."}, "notes": ["A learned potential took the relaxation's first steps, and DFT finished it. No distortion of lower symmetry was looked for, except any that an order of spins or orbitals brings, so the crystal may be unstable against one.", "The values with spin–orbit coupling rest on a further run, with no atom moved. All the others leave it out. In our tests on four compounds of Pb, formation energies lay 0.12 eV per atom below measured enthalpies on average without the coupling, and 0.03 below with it.", "The hull is built from a list of measured and predicted phases of these elements, in the same method. Most of those were relaxed by a learned potential and then loosely by DFT, which in a few left the potential's cell as it was.", "Without spin–orbit coupling, which lowers free atoms of Tl, Pb, Bi and Po, the cohesive energy is too high.", "A label such as S1 counts that element's sites, in the structure's order.", "Our list of phases has no other structure of this formula, so none was compared.", "Without spin–orbit coupling, the gap in r²SCAN+rVV10 of a compound of Pb, Bi or Po can be far wider than the real one, as it is in PbTe and Bi₂Te₃.", "With spin–orbit coupling a gap in r²SCAN+rVV10 is usually too narrow, so it needn't be nearer the real one than the gap without."], "values": {"formation_energy_eV_per_atom": -0.77, "energy_above_hull_meV_per_atom": 0, "cohesive_energy_eV_per_atom": 3.59, "band_gap_eV": 2.11, "gap_is_direct": false, "least_direct_gap_eV": 2.21, "density_g_per_cm3": 4.37, "volume_Å3_per_atom": 26.91, "magnetic_order": "none", "formation_energy_with_spin_orbit_eV_per_atom": -0.721, "band_gap_with_spin_orbit_eV": 1.74, "least_direct_gap_with_spin_orbit_eV": 1.85, "dimensions_of_bonding": 3, "is_polar": false, "nearest_neighbours_Å": {"Ge–S": 2.2, "Bi–S": 2.74, "Rb–S": 3.3}, "neighbours": {"Rb": "8 S at 3.30 to 3.56 Å", "Bi": "7 S at 2.74 to 3.15 Å", "Ge": "4 S (2 at 2.20, 1 at 2.21 and 1 at 2.23 Å) [GeS₄ tetrahedron, angles 103 to 117°]", "S1": "1 Ge at 2.20 Å, 1 Bi at 2.79 Å (Ge–S–Bi 88°) and 3 Rb (1 at 3.35, 1 at 3.54 and 1 at 3.56 Å)", "S2": "1 Ge at 2.23 Å, 2 Bi at 2.81 and 2.96 Å and 1 Rb at 3.30 Å", "S3": "1 Ge at 2.20 Å, 2 Bi at 2.92 and 3.14 Å and 2 Rb at 3.44 and 3.47 Å", "S4": "1 Ge at 2.21 Å, 2 Bi at 2.74 and 3.15 Å and 2 Rb at 3.50 and 3.54 Å"}, "shortest_distances_of_other_pairs_Å": {"Bi–Ge": 3.45, "Rb–Ge": 3.87}, "lowest_mixture_of_other_formulas": [{"formula": "Rb2Ge2S5", "space_group": "C2/c", "share_of_atoms": 0.643, "formation_energy_eV_per_atom": -0.922, "structure_is_from": "the Materials Project"}, {"formula": "Bi2S3", "space_group": "Pnma", "share_of_atoms": 0.357, "formation_energy_eV_per_atom": -0.454, "structure_is_from": "the Materials Project"}], "energy_above_that_mixture_meV_per_atom": -15}, "measured": ["Measured at 153 K: a = 6.586 Å, b = 6.856 Å, c = 17.981 Å and β = 109.07° (Yao et al., Inorganic Chemistry, 2002; COD 4319064). The relaxed volume is 1.8% smaller. In the measured cell, the relaxed fractional coordinates put every atom within 0.16 Å of its measured place.", "Measured on RbBiGeS4 (monoclinic): band gap 2.23 eV.", "Measured on RbBiGeS4 (monoclinic): density 4.287 g/cm³ (153 K, X-ray diffraction).", "Measured on RbBiGeS4 (monoclinic): density 4.287 g/cm³ (153 K, calculated from X-ray cell).", "Measured: volume 27.41 Å³/atom (153 K, diffraction)."], "structure": {"cell": {"a": 6.57, "b": 6.784, "c": 17.804, "beta": 108.32}, "sites": [["Rb", "4e", 0.225, 0.2505, 0.466], ["Bi", "4e", 0.2626, 0.2052, 0.2205], ["Ge", "4e", 0.2936, 0.7306, 0.8413], ["S", "4e", 0.0859, 0.7527, 0.4167], ["S", "4e", 0.0858, 0.6734, 0.7174], ["S", "4e", 0.4735, 0.5124, 0.1355], ["S", "4e", 0.5025, 0.0037, 0.1445]], "relaxed_in": "r²SCAN+rVV10", "before_relaxation": {"source": "a measured one from the Crystallography Open Database", "space_group": "P2_1/c", "cell": {"a": 6.586, "b": 6.856, "c": 17.981, "beta": 109.07}, "sites": [["Rb", "4e", 0.2097, 0.2431, 0.4646], ["Bi", "4e", 0.2653, 0.1829, 0.2193], ["Ge", "4e", 0.2988, 0.7263, 0.8437], ["S", "4e", 0.087, 0.7398, 0.4152], ["S", "4e", 0.0954, 0.6712, 0.719], ["S", "4e", 0.4796, 0.521, 0.1309], ["S", "4e", 0.4964, 0.0103, 0.1426]]}}, "notes_on_the_results": {"notes": ["Through its 7 S, Bi shares edges with 2 Bi and 3 Ge, and corners with 2 Bi and 1 Ge. Through its 4 S, Ge shares edges with 3 Bi, and a corner with 1 Bi. That count leaves out Rb.", "The formation energy is relative to bcc Rb, rhombohedral Bi, diamond Ge and orthorhombic S₈.", "The relaxed crystal is itself among the listed phases, one from the Materials Project, and the Materials Project or the COD lists a sample in its space group.", "No moments survive from a start with parallel spins.", "The band gap is indirect, from a point near k = (0.21, 0.17, −0.46) to the zone-boundary point k = (0.5, 0, 0). The least direct gap lies at the zone-boundary point k = (0.5, 0, 0). Here k is in the reciprocal axes of the conventional cell."]}, "run_times": {"relaxation_and_ground_state": ["r²SCAN+rVV10 single point, 2 runs (28 atoms): 15 s (12 k-points, spin-polarised) and 23 s (60 k-points) on 16 vCPUs (Intel Xeon).", "r²SCAN+rVV10 single point (28 atoms, 12 k-points): 13 s on 4 vCPUs (AMD EPYC).", "r²SCAN+rVV10 relaxation (28 atoms, 12 k-points, 8 steps): 43 s on 16 vCPUs (AMD EPYC).", "r²SCAN+rVV10 single point with band energies, 3 runs (28 atoms, 12 k-points): from 11 s (bands at 27 k-points) to 15 s (bands at 15 k-points) on 16 vCPUs, summing to 41 s.", "r²SCAN+rVV10+SOC single point with band energies, 2 runs (28 atoms, 12 k-points): 33 s (with a search for the band edges over many further k-points) and 38 s (bands at 15 k-points) on 16 vCPUs (Intel Xeon).", "Together these used 52 vCPU-minutes."]}}